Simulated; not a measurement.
{"formula": "NbO2", "space_group": "C2/m", "property": "plasma frequency and Fermi velocity", "method": {"name": "r²SCAN", "program": "The DFT code and BoltzTraP2 26.3.1", "known_error": "In our tests on 28 metals, its plasma frequencies missed the measured ones by 13% in the median and were mostly too high, most of all in the magnets Fe and FeSn, at 1.7 and 2.6 times the measured."}, "notes": ["BoltzTraP2 interpolated the bands from 1018 irreducible k-points. The sums over the Fermi surface are at 300 K, without spin–orbit coupling. The plasma frequency is Drude's, unscreened. All electrons are taken to have one mean free path λ, which isn't calculated. Correlations that make electrons heavier are left out."], "caution": "Some of these results are doubtful; see the notes after them.", "values": {"plasma_frequency_eV": 0.47, "rms_fermi_velocity_1e5_m_per_s": 1.02, "resistivity_times_mean_free_path_1e-16_ohm_m2": 241, "lowest_plasma_frequency_eV": 0.32, "highest_plasma_frequency_eV": 0.56, "resistivity_times_mean_free_path_along_best_axis_1e-16_ohm_m2": 182, "resistivity_times_mean_free_path_along_worst_axis_1e-16_ohm_m2": 447}, "structure": {"cell": {"a": 13.191, "b": 3.87, "c": 6.842, "beta": 111.56}, "sites": [["Nb", "4i", 0.0892, 0, 0.1561], ["Nb", "4i", 0.1932, 0, 0.7659], ["O", "4i", 0.0641, 0, 0.8335], ["O", "4i", 0.1387, 0, 0.4868], ["O", "4i", 0.2654, 0, 0.1548], ["O", "4i", 0.3611, 0, 0.8276]], "relaxed_in": "r²SCAN", "starting_structure": "a calculated one from the Alexandria database"}, "ground_state": {"method": "r²SCAN", "program": "dft", "energy_above_hull_meV_per_atom": 47, "magnetic_order": "none"}, "notes_on_the_results": {"notes": ["The plasma frequency is 0.56 eV along b, 0.51 at 13° from c and 0.32 at 13° from the normal to the bc plane, with a root mean square of 0.47.", "The resistivity times λ is 182 × 10⁻¹⁶ Ω m² along b, 211 at 10° from c and 447 at 10° from the normal to the bc plane, with a harmonic mean of 241.", "In this method it has few carriers, whose number rests on a slight overlap of the bands, so these figures are only rough.", "The remaining notes are on the crystal's structure and ground state.", "The crystal lies 47 meV per atom above another structure of this formula, one from the Materials Project in space group I4_1/a.", "The ground state's bands, in r²SCAN, touch or overlap only slightly, and that functional can close a real gap."]}, "run_times": {"this_property": ["r²SCAN single point with band energies, 5 runs (12 atoms, 288 k-points): from 8 s (bands at 137 k-points) to 20 s (bands at 1,018 k-points) on 16 vCPUs (AMD EPYC), summing to 61 s.", "BoltzTraP2, band interpolation and Boltzmann transport, 3 runs (12 atoms, 3 bands): from 3 s (137 irreducible k-points) to 6 s (1,018 irreducible k-points) on 4 vCPUs (AMD EPYC), summing to 12 s.", "Together these used 17 vCPU-minutes."]}}